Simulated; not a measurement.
{"formula": "Co4GaGe3", "space_group": "R3", "property": "magnetocrystalline anisotropy and orbital moments", "method": {"name": "r²SCAN with spin–orbit coupling, in the projected form, by second variation, summed by tetrahedra, without the spins' canting", "program": "dft", "known_error": "On 20 ferromagnetic metals in our tests, given their measured structures and orders, it had the measured easy direction for 16 and the anisotropy constant within a factor of two for 10, but another order can reverse its sign. r²SCAN has no unique form for spins that can tilt. On 60 random magnets with small cells, in the DFT code but with smearing, older PAW data and coarser k-meshes, the spin–orbit part in its multicollinear form, which we trust less, differed from the projected form's by a median of 21%, and had the other sign for 6."}, "notes": ["The anisotropy is for 0 K, and includes the dipolar energy. We haven't tested the orbital moments against measurements.", "An element's sites are numbered as they come in the structure.", "The remaining notes are on the crystal's structure and ground state.", "r²SCAN puts the magnetic metals Cr, Fe and Co too low in energy beside many of their compounds, so one that has been made can seem unstable, most of all where that element is among its competing phases.", "r²SCAN can give a metal moments that are too large, or that the real one lacks, and can choose the wrong order."], "values": {"anisotropy_constant_MJ_per_m3": -0.062, "anisotropy_energy_meV_per_magnetic_atom": -0.0094, "easy_plane_at_right_angles_to": "c", "direction_is_clear_of_the_k_point_error": true, "field_that_turns_it_out_of_the_plane_T": 0.43, "spin_magnetisation_T": 0.36, "orbital_moments_μB": {"spins along c": {"Co1": 0.008, "Co2": 0.024}, "spins along a": {"Co1": 0.025, "Co2": 0.02}}}, "structure": {"cell": {"a": 6.487, "c": 8.068}, "sites": [["Co", "3a", 0, 0, 0], ["Co", "9b", 0.0124, 0.2566, 0.4792], ["Ga", "3a", 0, 0, 0.7016], ["Ge", "9b", 0.1021, 0.713, 0.913]], "relaxed_in": "r²SCAN", "starting_structure": "a calculated one from the Materials Project"}, "ground_state": {"method": "r²SCAN", "program": "dft", "energy_above_hull_meV_per_atom": 39, "magnetic_order": "ferromagnetic"}, "notes_on_the_results": {"notes": ["Spin–orbit coupling is added to the collinear state by second variation. In r²SCAN the spin moments within atomic spheres are Co1 0.83, Co2 0.89, Ga −0.03 μB.", "The spins lie in the plane at right angles to c. Along c they cost 0.0094 meV per magnetic atom more, so K = −0.062 MJ/m³, to within about 0.028 from the k-points and how they are summed.", "In meV per magnetic atom, the energy along a less that along c is made of −0.0111 from spin–orbit coupling in second variation with smearing, +0.0017 from removing the smearing and −0.0001 from the dipolar fields between the atoms (without a sample's shape). Half the change in each element's spin–orbit energy is Co −0.0052, Ga +0.0008, Ge −0.0063. That splits what two elements cause together equally between them, and would add up to the first part if second order were exact.", "Orbital moments are means over a site's atoms, projected on orthogonalised (Löwdin) atomic orbitals, in second variation, and positive where parallel to the atom's spin.", "As a magnet it has no easy axis, and so no magnetic hardness.", "The dipolar part is summed over the spin density of the run without spin–orbit coupling. It leaves out each atom's field on itself, taking an atom to be all the points that lie nearest to it.", "In its projected form, r²SCAN sees the spin density only along the direction that is being tested, so a tilt of the spins away from that direction has no exchange field. Symmetry lets the spins cant when they lie along some of these directions. The projected form leaves out the energy of that canting, which can exceed the whole anisotropy, and reverse its sign.", "The finest k-mesh has 11,664 points. The directions' energies are summed on it by tetrahedra, which have no smearing but converge more slowly with the k-mesh. The density, the spin and orbital moments and the elements' shares have a Gaussian smearing of 0.1 eV. The PAW data and the cutoff, of 561 eV, are the defaults of the DFT code."]}, "run_times": {"this_property": ["r²SCAN single point (8 atoms, 432 k-points, spin-polarised): 2.3 min on 4 vCPUs (Intel Xeon).", "NumPy and SciPy, dipolar sum over the spin density: 9 s on 4 vCPUs (Intel Xeon).", "r²SCAN single point with force-theorem magnetic anisotropy, continued from the converged state, 2 runs (8 atoms, 432 k-points, spin-polarised): 22 min (3,456-point k-mesh for the non-self-consistent bands) and 45 min (11,664-point k-mesh for the non-self-consistent bands) on 4 vCPUs (Intel Xeon).", "Together these used 4.6 vCPU-hours."]}}